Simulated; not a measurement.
{"step": "CH2CHCH2* → CH2CHCH* + H*", "face": "IrAl(110)", "about": "Part of a network of reactions for the thermal atomic layer deposition of IrAl on itself. The slab was cut from the crystal at rev-vdW-DF2's lattice (a = 3.006 Å), and is 6.5 Å thick, with its lowest 50% of atoms held and Al and Ir outermost. In rev-vdW-DF2 it had the lowest surface energy, by only 1 to 3%, of 8 endings of 5 low-index faces that aren't polar, each in its smallest cell, at chemical potentials midway between those of the film's equilibria with its two neighbouring solids. In rev-vdW-DF2's tests of this slab with Cl, CO and an adatom, a finer k-mesh than the energies' moved an energy of adsorption by up to 0.04 eV (2.2%), a wider cell (where the site was the same) by 0.02 eV (1.0%), and more held layers by 0.08 eV (4.1%), where the percentages are of those energies' mean size.", "method": "Plane-wave PAW DFT in our DFT code. rev-vdW-DF2 made the structures and vibrations, from starts that learned potentials proposed, and r²SCAN+rVV10, optB88-vdW and RPBE are single points on those structures. optB88-vdW is close kin to rev-vdW-DF2, so their agreement shows little, and RPBE has no dispersion, so it binds large fragments too weakly. A star marks what is adsorbed. Each fragment is alone in its cell on a clean face, where a film that grows is crowded and rough. Energies are electronic, with no zero-point energy unless they say so. The slab is Al32Ir32, with its lowest 32 atoms held, in a cell of 1.02 nm² by 22.5 Å, with a dipole correction. Its k-mesh is 2×2 shifted for structures and 3×3 for energies, which are extrapolated from a Gaussian smearing of 0.2 eV. Each energy had a search for lower electronic states. rev-vdW-DF2's also tested for a magnet, and the other methods have spin only where it found one. Wavenumbers are with the slab held still, so by the reduced mass the stretch of a bond to one of its atoms is too low, by up to about half where that atom is much the lighter. Reactants and products are each at their lowest found, and apart, from runs that aren't among those timed here. Atoms count as bonded within 1.22 times the sum of their covalent radii plus 0.1 Å, and hollows of different stacking aren't told apart.", "search": "The learned potential PET-MAD began 18 scans and 40 guesses with the bonds half made, and refined the lowest, which it also tried at 24 other places. Another learned potential climbed from 32 copies of the lowest tops. DFT tried 2 of the lowest paths, and a lower one may exist. Moves between sites and conformers are taken to be faster than the step. One calculator jumped between all these structures, which is the likely cause of any warning on its trajectory's energy.", "known_errors": ["Against 15 barriers of small molecules on Ru, Rh, Ir and NiAl, derived from measurements (three are those of functionals that match molecular beams, one of them RPBE), the mean absolute error was 0.41 eV (46% of the mean size) in rev-vdW-DF2, 0.50 (55%) in r²SCAN+rVV10, 0.35 (39%) in optB88-vdW and 0.16 (18%) in RPBE. On average rev-vdW-DF2 put the 7 from the gas 0.56 eV (77%) too low, the 5 splittings on the surface 0.29 eV (31%) too low and the 3 recombinations 0.28 eV (22%) too high. In rev-vdW-DF2, 29 differences between them of over 0.2 eV (0.87 on average) were 58% off, and 86% had the right sign. So rev-vdW-DF2 missed our pass mark (0.2 eV and 25%, with differences under 50% off and 85% right in sign). RPBE met it. Trends between faces are barely tested. No measured case had a halogen, a precursor or a large ligand, or was on Mo or a silicide.", "A random 162 steps were searched again on PET-MAD alone, about three times as hard and from another seed. In rev-vdW-DF2 its top was over 0.1 eV lower (about 14% of a typical barrier) in 24, and that much higher in 11. Only 10 of the lower ones were converged saddles that lead to the products, and those were at most 0.5 eV lower.", "As a test of the program alone, VASP made r²SCAN+rVV10 single points on the same structures for 1099 steps of smaller fragments without spin. Its barriers differed from our DFT code's by a mean 0.004 eV (0.6% of their mean size), and by at most 0.03."], "outcome": "The top is a saddle that was converged on DFT's forces, with a negative curvature along its mode. DFT relaxations from its two sides gave the structures before and after it. Those could stop at 0.05 eV/Å, so either may be a shelf and no true minimum.", "top_above_the_reactants_eV": {"rev-vdW-DF2": 0.9, "r²SCAN+rVV10": 0.88, "optB88-vdW": 0.94, "RPBE": 0.93, "range": "0.06 eV, 7% of their mean size (0.06 eV without RPBE)"}, "reaction_energy_eV": {"rev-vdW-DF2": 0.25, "r²SCAN+rVV10": 0.22, "optB88-vdW": 0.27, "RPBE": 0.29, "range": "0.07 eV, 27% of their mean size (0.05 eV without RPBE)", "signs": "agree"}, "rates": {"about": "By transition-state theory, at kT/h over the highest in free energy of the top and the two sides, with no tunnelling, diffusion or count of equivalent paths. Where two fragments meet, a constant is per site, and is to be multiplied by both coverages. The adsorbate's atoms vibrate harmonically on a rigid slab, with imaginary modes and those under 50 cm⁻¹ raised to that, which understates the entropy of what is loosely bound.", "°C": [200, 300, 400], "forward": {"rev-vdW-DF2_zero_point_change_to_the_top_eV": -0.16, "rev-vdW-DF2_prefactor_over_the_top_at_300_°C_per_s": "7.5e+12", "log10_rate_constant_per_s": {"rev-vdW-DF2": [4.9, 6.3, 7.4], "r²SCAN+rVV10": [5.1, 6.5, 7.5], "optB88-vdW": [4.4, 6.0, 7.1], "RPBE": [4.6, 6.1, 7.2], "range": [0.7, 0.5, 0.4], "range_without_RPBE": [0.7, 0.5, 0.4]}}, "backward": {"rev-vdW-DF2_zero_point_change_to_the_top_eV": 0.0, "rev-vdW-DF2_prefactor_over_the_top_at_300_°C_per_s": "3.4e+12", "log10_rate_constant_per_s": {"rev-vdW-DF2": [5.6, 6.8, 7.7], "r²SCAN+rVV10": [5.5, 6.7, 7.6], "optB88-vdW": [5.3, 6.6, 7.5], "RPBE": [5.7, 6.9, 7.8], "range": [0.4, 0.3, 0.3], "range_without_RPBE": [0.3, 0.2, 0.2]}}}, "in_rev-vdW-DF2": {"apart": {"CH2CHCH2*": "C to 1 Ir (×3)", "CH2CHCH*": "C to 1 Al and 1 Ir; C to 1 Al; C to 1 Ir", "H*": "H to 1 Ir"}, "along_the_path": {"before": {"eV_against_the_top_on_the_structures_mesh": -0.91, "parting_C6–H8_Å": 1.1, "bonded": "C to 1 Ir (×3)"}, "top": {"eV_against_the_top_on_the_structures_mesh": 0.0, "parting_C6–H8_Å": 1.45, "bonded": "C to 1 Ir; C to 1 Al and 1 Ir; H to 1 Ir"}, "after": {"eV_against_the_top_on_the_structures_mesh": -0.38, "parting_C6–H8_Å": 2.36, "bonded": "C to 1 Ir; C to 1 Al; C to 1 Al and 1 Ir; H to 1 Ir"}}, "at_the_top": {"bonds_to_the_slab_Å": {"C1–Ir(s)": [2.17], "C6–Ir(s)": [2.15], "C6–Al(s)": [2.42], "H8–Ir(s)": [1.68]}, "own_bonds_Å": {"C1–H2": 1.11, "C1–H3": 1.1, "C1–C4": 1.48, "C4–H5": 1.1, "C4–C6": 1.38, "C6–H7": 1.09}, "bader_charge_e": -0.45, "bader_charges_e": {"C1": -0.14, "H2": 0.03, "H3": -0.0, "C4": -0.08, "H5": 0.04, "C6": -0.35, "H7": 0.04, "H8": 0.02}, "work_function_eV": {"clean": 5.22, "with_it": 4.58}, "d_band_centre_of_the_bonded_atoms_when_clean_eV": -1.69, "largest_move_of_a_slab_atom_Å": 0.17, "wavenumbers_cm-1": "703i 89 143 170 340 439 465 547 599 724 771 949 962 1019 1117 1193 1278 1392 1466 1843 2895 2979 3004 3031", "structure_Å": "C1 0.00 0.00 1.99; H2 -0.81 0.63 2.39; H3 -0.13 -1.00 2.43; C4 1.30 0.58 2.38; H5 1.81 0.15 3.25; C6 1.89 1.68 1.80; H7 2.77 2.08 2.31; H8 0.94 2.75 1.55; Ir(s) -0.43 0.12 -0.14; Al(s) 2.26 0.09 0.02; Ir(s) 1.31 2.56 -0.08"}}, "run_times": ["a search for a fragment's poses with the learned potential PET-MAD (72 atoms): 287 s on 16 vCPUs (AMD EPYC).", "a search for a step's saddles with the learned potential PET-MAD (72 atoms): 1,871 s on 16 vCPUs (Intel Xeon).", "rev-vdW-DF2 search for a saddle and its ends in our DFT code, with the learned potential PET-MAD choosing the steps (72 atoms): 1,495 s on 16 vCPUs (Intel Xeon).", "rev-vdW-DF2 relaxation of a slab in our DFT code (64 atoms): 18 s on 16 vCPUs (AMD EPYC).", "rev-vdW-DF2 single point on a slab in our DFT code, with a search for lower electronic states, 3 runs (64 to 72 atoms): 18 to 241 s each on 16 vCPUs (AMD EPYC, Intel Xeon).", "r²SCAN+rVV10 single point on a slab in our DFT code, with a search for lower electronic states, 2 runs (64 to 72 atoms): 67 to 106 s each on 16 vCPUs (AMD EPYC).", "optB88-vdW single point on a slab in our DFT code, with a search for lower electronic states, 2 runs (64 to 72 atoms): 24 to 31 s each on 16 vCPUs (AMD EPYC).", "RPBE single point on a slab in our DFT code, with a search for lower electronic states, 2 runs (64 to 72 atoms): 18 to 22 s each on 16 vCPUs (AMD EPYC).", "searches for saddles and their ends with a learned potential, and not DFT (72 atoms): 15 s on one shared H100.", "rev-vdW-DF2 force constants of an adsorbate by finite differences in our DFT code, 2 runs (72 atoms): 213 to 796 s each on 16 vCPUs (AMD EPYC, Intel Xeon)."]}